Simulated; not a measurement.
{"formula": "NdAuSb2", "space_group": "P4/nmm", "property": "relaxed structure and formation energy", "method": {"name": "r²SCAN+rVV10", "program": "our DFT code", "known_error": "On compounds with a large volume per atom in our tests, it missed measured formation enthalpies by 0.06 eV per atom and volumes by 1.7% on average. Its competing phases and elements may have used one too. Put on one zero, their energies agreed within 0.13 meV per atom in nine of ten, but about one magnetic run in fifty ended in another state."}, "notes": ["A learned potential took the relaxation's first steps, and DFT finished it. No distortion of lower symmetry was looked for, except any that an order of spins or orbitals brings, so the crystal may be unstable against one.", "The values with spin–orbit coupling rest on a further run, with no atom moved. All the others leave it out. The coupling's change in the states at the Fermi level is from a coarse mesh of k-points, which in our tests left it up to 0.06 per eV per atom off.", "The hull is built from a list of measured and predicted phases of these elements, in the same method. Most of those were relaxed by a learned potential and then loosely by DFT, which in a few left the potential's cell as it was.", "The states at the Fermi level are averaged over about 0.1 eV.", "A label such as Sb1 counts that element's sites, in the structure's order.", "The formation energy is relative to double hcp Nd, fcc Au and rhombohedral Sb.", "Nd is calculated as trivalent, with its 4f electrons held in the core, so their moment and levels are left out. Its PAW file is pslibrary's, regenerated with an added f projector that was set by agreement with VASP.", "Holding 4f in the core leaves false steps in formation energy from one lanthanide to the next. The energy above the hull mostly cancels these steps. A frozen 4f shell overstates the lanthanides' contraction. In our r²SCAN tests against measured cells, insulators' volumes were typically 2% too large with Pr or Nd and 1 to 2% too small with Dy to Tm, against 0.5% too large with Y, La or Lu.", "Its values with spin–orbit coupling are our DFT code's without it, plus the changes that VASP finds in r²SCAN, since our DFT code can't add it with our PAW files that hold 4f electrons in the core."], "structure": {"origin_choice": 2, "cell": {"a": 4.388, "c": 10.415}, "sites": [["Nd", "2c", 0.25, 0.25, 0.2566], ["Au", "2a", 0.75, 0.25, 0], ["Sb", "2b", 0.75, 0.25, 0.5], ["Sb", "2c", 0.25, 0.25, 0.8262]], "relaxed_in": "r²SCAN+rVV10", "before_relaxation": {"source": "a calculated one from the Materials Project", "space_group": "P4/nmm", "origin_choice": 2, "cell": {"a": 4.42, "c": 10.434}, "sites": [["Nd", "2c", 0.25, 0.25, 0.257], ["Au", "2a", 0.75, 0.25, 0], ["Sb", "2b", 0.75, 0.25, 0.5], ["Sb", "2c", 0.25, 0.25, 0.8277]]}}, "values": {"formation_energy_eV_per_atom": -0.81, "energy_above_hull_meV_per_atom": 34, "band_gap_eV": 0.0, "states_at_fermi_level_per_eV_per_atom": 0.29, "unenhanced_sommerfeld_coefficient_mJ_per_K2_per_mol_of_atoms": 0.67, "density_g_per_cm3": 9.69, "volume_Å3_per_atom": 25.06, "magnetic_order_without_4f_moments": "none", "formation_energy_with_spin_orbit_eV_per_atom": -0.805, "band_gap_with_spin_orbit_eV": 0.0, "states_at_fermi_level_with_spin_orbit_per_eV_per_atom": 0.28, "dimensions_of_bonding": 3, "is_polar": false, "nearest_neighbours_Å": {"Au–Sb": 2.84, "Sb–Sb": 3.1, "Nd–Sb": 3.22}, "neighbours": {"Nd": "8 Sb (4 at 3.22 and 4 at 3.35 Å) and 4 Au at 3.46 Å [distorted cuboctahedron]", "Au": "4 Sb at 2.84 Å, 4 Au at 3.10 Å and 4 Nd at 3.46 Å", "Sb1": "4 Sb at 3.10 Å and 4 Nd at 3.35 Å", "Sb2": "4 Au at 2.84 Å and 4 Nd at 3.22 Å"}, "lowest_mixture_of_other_formulas": [{"formula": "Nd3Au3Sb4", "space_group": "I-43d", "share_of_atoms": 0.833, "formation_energy_eV_per_atom": -1.013, "structure_is_by_analogy": true}, {"formula": "Sb", "share_of_atoms": 0.167}], "energy_above_that_mixture_meV_per_atom": 34}, "notes_on_the_results": {"notes": ["No other structure of this formula was found to lie lower.", "The relaxed crystal is itself among the listed phases, one from the Materials Project, and the Materials Project or the COD lists a sample in its space group.", "No lower state came from starting with parallel spins.", "Its electrons could fill whole bands, but these overlap the next by at least 1.12 eV."]}, "run_times": {"relaxation_and_ground_state": ["Our DFT code, r²SCAN+rVV10 single point, 5 runs (8 atoms): from 9 s (192 k-points, light settings) to 20 s (432 k-points) on 4 vCPUs (AMD EPYC), summing to 71 s.", "Our DFT code, r²SCAN+rVV10 relaxation (8 atoms, 196 k-points, 5 steps): 9 s on 16 vCPUs (AMD EPYC).", "Our DFT code, r²SCAN+rVV10 single point with band energies (8 atoms, 256 k-points, bands at 115 k-points): 10 s on 16 vCPUs (AMD EPYC)."]}}